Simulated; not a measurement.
{"formula": "Rb2GdF5", "space_group": "Pnma", "property": "electric field gradients and quadrupole couplings", "method": {"name": "r²SCAN", "program": "dft", "known_error": "In our tests on 74 crystals, none a known magnet or with a U, 83 quadrupole couplings lay typically 10% from the measured ones, but small ones can be far off, and in four salts with nearly degenerate d orbitals Fe's Mössbauer splittings were mostly 1.6 to 3 times too large."}, "notes": ["The gradients are for atoms at rest. Vzz is the tensor's principal value of largest size. A coupling is the size of eQVzz/h, for the isotope's tabulated quadrupole moment Q (Stone, IAEA, INDC(NDS)-0833, 2021). A site's number counts its element's sites in the structure's order.", "Spin–orbit coupling is left out, which can move the gradients at and beside Gd. In our tests it moved some heavy elements' by next to nothing, and Bi's in Bi₂Se₃ by over half.", "The gradient at Gd is less sure than the known error says: in our tests on three metals, Gd's was 0.4 to 1.6 times the measured one.", "The gradients are those of the magnetic state, whose order, uneven filling of the orbitals or slight distortion can give a site a gradient or an asymmetry that the structure's symmetry forbids. Where it makes a site's atoms differ, the largest is given. An NQR line leaves out the hyperfine field of that order, which would split it.", "The remaining notes are on the crystal's structure and ground state.", "The gap of a halide in r²SCAN is typically 25 to 35% too narrow, by our tests.", "r²SCAN can choose the wrong magnetic order, or give one to a crystal that really has none."], "caution": "Some of these results are doubtful; see the notes after them.", "values": {"sites": {"Rb": {"Vzz_1e21_V_per_m2": 3.13, "asymmetry": 0.74, "Vzz_axis": "towards a neighbouring F", "isotope": "87Rb", "quadrupole_coupling_size_MHz": 10.1, "highest_NQR_line_MHz": 5.5}, "Gd": {"Vzz_1e21_V_per_m2": -11.1, "asymmetry": 0.34, "isotope": "155Gd", "quadrupole_coupling_size_MHz": 341, "highest_NQR_line_MHz": 174}, "F1": {"Vzz_1e21_V_per_m2": 2.34, "asymmetry": 0.34}, "F2": {"Vzz_1e21_V_per_m2": 1.1, "asymmetry": 0.51}, "F3": {"Vzz_1e21_V_per_m2": 1.76, "asymmetry": 0.99}, "F4": {"Vzz_1e21_V_per_m2": 2.12, "asymmetry": 0.59}}}, "structure": {"cell": {"a": 11.286, "b": 7.496, "c": 6.865}, "sites": [["Rb", "8d", 0.1705, 0.0031, 0.0387], ["Gd", "4c", 0.0026, 0.25, 0.5612], ["F", "4c", 0.014, 0.25, 0.8842], ["F", "4c", 0.1648, 0.25, 0.3757], ["F", "4c", 0.3124, 0.25, 0.8469], ["F", "8d", 0.0721, 0.5341, 0.6454]], "relaxed_in": "r²SCAN", "starting_structure": "a guess, made by putting other elements into another crystal's structure, and relaxing or resizing it with learned potentials"}, "ground_state": {"method": "r²SCAN", "program": "dft", "energy_above_hull_meV_per_atom": 0, "magnetic_order": "ferromagnetic", "kind_of_order_is_decided_in_this_method": false}, "notes_on_the_results": {"notes": ["Where the asymmetry is near 1, Vzz's sign and axis say little.", "The remaining notes are on the crystal's structure and ground state.", "The magnetic order is undecided, since the lowest states are too close to rank with confidence."]}, "run_times": {"this_property": ["r²SCAN single point with electric field gradients (32 atoms, 72 k-points, spin-polarised): 89 s on 16 vCPUs (Intel Xeon)."]}}